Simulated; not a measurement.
{"formula": "NdMgPt", "space_group": "P-62m", "property": "optical response and colour of a metal", "method": {"name": "r²SCAN", "program": "our DFT code", "known_error": "In our tests on 21 metals, its reflectance near 633 nm missed the measured one by 4 percentage points in the median, but by 19 to 28 in copper, TiN and AuAl₂, and in an earlier test by 38 in VN."}, "notes": ["The spectrum is that of independent particles, without local fields or spin–orbit coupling. The free electrons' damping isn't calculated, but taken as 0.1 eV. The transitions between bands are smeared by 0.1 eV, and their lifetimes, which would smooth peaks and dips, are left out.", "A reflectance is a flat surface's at normal incidence, and the colour is that of its mirror reflection in daylight. They and ε are means over polarisations. The film is free-standing and has that mean ε, and the sunlight is AM1.5G. The sphere is far smaller than the wavelength, and a value for a range is a mean over photon energy. The dip is the lowest clear local minimum from 390 to 750 nm, and its place is only rough.", "The 4f electrons of Nd are held in the core, so every transition from or to them is missing.", "The lowest plasmon is taken as the first energy at which ε₁ rises through zero with an ε₂ under 2, or under 5 if that zero is sharp. The strongest peak of energy loss can lie far higher. Over 8 eV ε₁ often grazes zero, so the plasmon can be many eV wide, and another zero could have counted. Its energy hasn't been tested against measurement.", "The remaining notes are on the crystal's structure and ground state.", "Nd is calculated as trivalent, with its 4f electrons held in the core, so their moment and levels are left out. Its PAW file is pslibrary's, regenerated with an added f projector that was set by agreement with VASP.", "The ground state's values with spin–orbit coupling are our DFT code's without it, plus the changes that VASP finds in r²SCAN, since our DFT code can't add it with our PAW files that hold 4f electrons in the core."], "structure": {"cell": {"a": 7.552, "c": 4.114}, "sites": [["Nd", "3f", 0.413, 0, 0], ["Mg", "3g", 0.7612, 0, 0.5], ["Pt", "1a", 0, 0, 0], ["Pt", "2d", "1/3", "2/3", 0.5]], "relaxed_in": "r²SCAN", "starting_structure": "a measured one from the Crystallography Open Database"}, "values": {"unscreened_plasma_energy_of_free_electrons_eV": 3.45, "least_unscreened_plasma_energy_over_polarisations_eV": 2.94, "polarisation_of_plasmon_and_onset": "along c", "lowest_plasmon_eV": 12.28, "interband_onset_eV": null, "reflectance_percent": {"450 nm": 49, "550 nm": 61, "633 nm": 58, "650 nm": 57}, "permittivity_at_633_nm": {"ε1": -3.8, "ε2": 20}, "dip_in_reflectance": {"wavelength_nm": 400, "reflectance_percent": 35}, "interband_ε2": {"0.5 eV": 73, "0.75 eV": 52, "1 eV": 39, "1.25 eV": 27, "1.5 eV": 17, "2 eV": 20, "3 eV": 7.1, "5 eV": 7.0}, "plasmonic_quality_−ε1/ε2_at_633_nm": 0.19, "colour_CIELAB": {"L*": 82, "a*": -6, "b*": 10, "C*": 12}, "sunlight_absorbed_by_an_opaque_piece_percent": 39, "daylight_through_a_10_nm_film_percent": 27, "width_of_hyperbolic_range_eV": 0.0, "absorption_of_a_small_sphere_in_water_um2_per_um3": {"400 to 700 nm": 23, "700 to 1350 nm": 6.2}, "mean_interband_ε2_from_800_to_2500_nm": 39}, "ground_state": {"method": "r²SCAN", "program": "our DFT code", "energy_above_hull_meV_per_atom": 0, "magnetic_order_without_4f_moments": "none"}, "notes_on_the_results": {"notes": ["The free electrons' plasma energy is 3.45 eV (2.9 across c and 4.3 along c). The plasmon is given for light polarised along c, where the crystal conducts best. That polarisation's ε₁ first rises through zero at 2.85 eV, but with an ε₂ of 8.1 that is too damped to count as a plasmon. The lowest zero that is sharp, or has little loss, is the plasmon at 12.28 eV.", "Up to 8 eV, the mean ε₂ of the transitions between bands has local peaks of 20 at 2.0 eV and 11 at 3.4 eV. For light polarised along c, the ε₂ of the transitions between bands is already over 1 at 0.3 eV, the lowest energy that is looked at, so no onset is given. A clear window, in which it stays under 1 just above the plasmon, is looked for only where the plasmon lies under 5 eV.", "Between 0.5 and 5 eV, a small sphere of it in water absorbs with its most prominent peak at 2.92 eV, where its cross-section for each volume is 40 μm² per μm³ and ε is −2.3 + 6.7i for the polarisation that absorbs most. By 5 eV that cross-section has risen further, to 69. The sphere's plasmon needs ε₁ near −3.5 and a small ε₂.", "From 2.86 eV to 3.06 eV, ε₁ is negative for one polarisation and positive for another. But to count as hyperbolic it has to be larger in size than ε₂ in both, and no such range is 0.05 eV wide. Within that stretch it comes nearest at 2.99 eV, where ε is −1.2 + 6.5i across c and 1.6 + 8.4i along c."]}, "run_times": {"this_property": ["Our DFT code, r²SCAN single point with independent-particle optics (9 atoms, 396 k-points, 88 empty bands): 22 min on 4 vCPUs (AMD EPYC)."]}}